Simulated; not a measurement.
{"formula": "In3P", "space_group": "R-3m", "property": "relaxed structure and formation energy", "method": {"name": "r²SCAN+rVV10", "program": "dft"}, "notes": ["A learned potential took the relaxation's first steps, and DFT finished it. No distortion of lower symmetry was looked for, except any that an order of spins or orbitals brings, so the crystal may be unstable against one.", "The hull is built from a list of measured and predicted phases of these elements, in the same method. Most of those were relaxed by a learned potential and then loosely by DFT, which in a few left the potential's cell as it was.", "The states at the Fermi level are averaged over about 0.1 eV.", "A label such as In1 counts that element's sites, in the structure's order.", "The formation energy is relative to fcc In and black P (measured enthalpies usually start from red P or else from white P, which lies higher).", "Our list of phases has no other structure of this formula, so none was compared."], "structure": {"cell": {"a": 3.875, "c": 22.26}, "sites": [["In", "3a", 0, 0, 0], ["In", "6c", 0, 0, 0.2358], ["P", "3b", 0, 0, 0.5]], "relaxed_in": "r²SCAN+rVV10", "before_relaxation": {"source": "a calculated one from the Alexandria database", "space_group": "R-3m", "cell": {"a": 3.928, "c": 22.711}, "sites": [["In", "3a", 0, 0, 0], ["In", "6c", 0, 0, 0.2345], ["P", "3b", 0, 0, 0.5]]}}, "values": {"formation_energy_eV_per_atom": -0.099, "energy_above_hull_meV_per_atom": 77, "cohesive_energy_eV_per_atom": 2.97, "band_gap_eV": 0.0, "states_at_fermi_level_per_eV_per_atom": 0.27, "unenhanced_sommerfeld_coefficient_mJ_per_K2_per_mol_of_atoms": 0.64, "density_g_per_cm3": 6.46, "volume_Å3_per_atom": 24.12, "magnetic_order": "none", "dimensions_of_bonding": 3, "is_polar": false, "nearest_neighbours_Å": {"In–P": 2.72, "In–In": 3.12}, "neighbours": {"In1": "6 In at 3.12 Å [octahedron, angles 77 to 103°]", "In2": "3 P at 2.72 Å and 3 In at 3.12 Å", "P": "6 In at 2.72 Å [PIn₆ octahedron]"}, "lowest_mixture_of_other_formulas": [{"formula": "InP", "space_group": "F-43m", "share_of_atoms": 0.5, "formation_energy_eV_per_atom": -0.353, "structure_is_from": "the Materials Project"}, {"formula": "In", "share_of_atoms": 0.5}], "energy_above_that_mixture_meV_per_atom": 77}, "notes_on_the_results": {"notes": ["Through its 3 P, In2 shares edges with 3 In, and corners with 9 In (In–P–In 91 to 180°).", "No moments survive from a start with parallel spins."], "on_the_method": {"known_error": "On compounds with a large volume per atom in our tests, it missed measured formation enthalpies by 0.06 eV per atom and volumes by 1.7% on average. Its competing phases and elements may have used any of our builds. Put on one zero, their energies agreed within 0.13 meV per atom in nine of ten, but about one magnetic run in fifty ended in another state."}}, "run_times": {"relaxation_and_ground_state": ["The learned potential PET-MAD, first guess at the structure, which DFT may not use (4 atoms): 18 s on 4 vCPUs (AMD EPYC).", "r²SCAN+rVV10 single point, 3 runs (4 atoms): from 8 s (432 k-points, light settings) to 11 s (432 k-points, spin-polarised, light settings) on 4 vCPUs (Intel Xeon), summing to 28 s.", "r²SCAN+rVV10 relaxation (4 atoms, 400 k-points, 6 steps): 14 s on 4 vCPUs (Intel Xeon).", "r²SCAN+rVV10 relaxation (4 atoms, 2,704 k-points, 5 steps): 8 s on 16 vCPUs (AMD EPYC).", "r²SCAN+rVV10 single point with band energies (4 atoms, 500 k-points, bands at 276 k-points): 14 s on 4 vCPUs (Intel Xeon).", "Together these used 7.1 vCPU-minutes."]}}